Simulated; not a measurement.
{"formula": "AgMnCr4S8", "space_group": "F-43m", "property": "Bader charges", "method": {"name": "r²SCAN, with Bader's analysis of the density", "program": "our DFT code", "known_error": "In our tests on over 100 crystals, our DFT code's and VASP's mean charges of an element differed by 0.01 e in the median, and by about 0.3 e at most, in perchlorates, where our DFT code's match a calculation with all the electrons."}, "notes": ["Sites are numbered by element in the order of the structure's list, and are given only where an element's atoms differ by 0.05 e or more.", "A Bader charge is not an oxidation state: in a salt it's usually smaller, and in an alloy it also counts how the atoms share the space.", "Our own script averages the atoms' charges, and gives any maximum of the density on a bond between two like atoms of a non-metal or metalloid to those atoms.", "Electrons between the atoms, as in an electride, count as an atom's unless the density has a maximum there.", "The remaining notes are on the crystal's structure and ground state.", "Without a U, r²SCAN can turn an insulating sulfide or selenide with moments into a metal, as r²SCAN did GaV₄S₈ in our tests, though most such metals had no gap in HSE06 either.", "r²SCAN can give a metal moments that are too large, or that the real one lacks, and can choose the wrong order."], "caution": "The crystal's structure or ground state is in some doubt; see the notes after the results.", "structure": {"cell": {"a": 10.129}, "sites": [["Ag", "4a", 0, 0, 0], ["Mn", "4c", 0.25, 0.25, 0.25], ["Cr", "16e", 0.6267, 0.6267, 0.6267], ["S", "16e", 0.3855, 0.3855, 0.3855], ["S", "16e", 0.8611, 0.8611, 0.8611]], "relaxed_in": "r²SCAN", "starting_structure": "a calculated one, made by putting other elements into a structure from the Materials Project or the Crystallography Open Database and relaxing it with the learned potential PET-OMat"}, "values": {"mean_charges_e": {"Ag": 0.48, "Mn": 1.28, "Cr": 1.41, "S": -0.92}, "charges_of_unlike_sites_e": {"S1": -1.0, "S2": -0.85}, "mean_basin_volumes_Å3": {"Ag": 20.5, "Mn": 13.8, "Cr": 9.8, "S": 23.3}}, "ground_state": {"method": "r²SCAN", "program": "our DFT code", "energy_above_hull_meV_per_atom": 0, "magnetic_order": "ferromagnetic"}, "notes_on_the_results": {"notes": ["The remaining notes are on the crystal's structure and ground state.", "The Mn ions lie on a symmetry axis and, by a rough count from the net moment, may have their d level partly filled, and no run started from a Jahn–Teller distortion that alternates from ion to ion. So r²SCAN could have missed a gap that needs such a distortion, or an order of the orbitals or charges.", "The ground state's Fermi level lies about 0.3 eV below a gap of about 1.1 eV, with 1 hole between them for every 14 atoms."]}, "run_times": {"this_property": ["Our DFT code, r²SCAN single point with Bader charges (14 atoms, 7×7×7 k-mesh, spin-polarised): 74 s on 4 vCPUs (AMD EPYC)."]}}